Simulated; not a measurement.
{"series": "A molecule breaks one of a surface atom's bonds (the proton's relay: H₂O; the surface: amorphous SiO₂ with 1.4 free OH per nm²; the site: 2; the bond: to *O (a back bond); the atom's end groups: (OH); the atom's bonds to the solid: 3)", "what_changes": "the etchant", "about": "These values are gathered from the members' own records, and the series may have further members that aren't given here. A pair of members is compared in the methods that have both. The methods disagree on it if two put it in opposite orders, each by more than any stated margin, and it's otherwise too close to tell if one is within that margin. Signs are counted likewise. A percentage is null where the mean size is within the margin. Agreement between methods doesn't show that they're right.", "quantities": [{"quantity": "the largest rise on the whole way from the reactants to the products, any desorption included, in eV", "methods_and_checks": ["Plane-wave PAW DFT on slabs in VASP 6.6.1, with no zero-point terms. A learned potential proposed the structures, r²SCAN+rVV10 converged them, and any other method is a single point on those. Where 17 saddles from the same search were set against experiments, mostly for small molecules on silicon and metals, r²SCAN+rVV10's energy from the gas was off by 0.38 eV on average (70% of their mean size), and too low in 16. Against seven measured activation energies of eliminations from silanes, halodisilanes and germanes in the gas, r²SCAN+rVV10 with zero-point terms was off by 0.18 eV on average (8%), and missed our mark on the changes between like reactions (0.28 eV off, or about 100% of their mean size). On those molecules ωB97M-V (7%) and CCSD(T) (5%) met our marks. The highest step of one atom's removal didn't predict the measured activation energies of eight whole etches of Si and SiO₂, and missed our mark. Three of those, all by halogens or their atoms, had a stage for which no path to a stable product was found, and the other five were off by 0.8 eV on average (about 80%). These checks, and any counts of repeated searches, are from calculations in our DFT code, another code. The quickest 26 of 28 steps that were searched afresh in both codes had the same sort of outcome, though in one a search found only a part of the path. Their r²SCAN+rVV10 barriers and other energies differed by a mean 0.018 eV (under 2%), and by at most 0.05 eV but for two reaction energies (0.13 and 0.28 eV), whose searches probably found different products. The other 2 weren't compared. RPBE has no dispersion term, so can put a state that dispersion binds, as it does a large adsorbed molecule, far too high. The methods' agreement is therefore also counted without it. A value “on a cluster” is a hybrid's on the slab, corrected to the named method on a cluster that is cut from it, and so isn't independent of that hybrid's."], "agreement": {"margin": 0.03, "all methods but RPBE and ωB97M-V on a cluster": {"on_each_pair's_order": {"agree": 1, "disagree": 0}}, "all methods": {"on_each_pair's_order": {"agree": 1, "disagree": 0}}, "HSE06-D3(BJ) against r²SCAN+rVV10": {"on_each_pair's_order": {"agree": 1, "disagree": 0}, "mean_difference": 0.01, "mean_absolute_difference_as_percent_of_the_mean_size": 4.5}, "rev-vdW-DF2 against r²SCAN+rVV10": {"on_each_pair's_order": {"agree": 1, "disagree": 0}, "mean_difference": -0.04, "mean_absolute_difference_as_percent_of_the_mean_size": 3.6}, "RPBE against r²SCAN+rVV10": {"on_each_pair's_order": {"agree": 1, "disagree": 0}, "mean_difference": 0.25, "mean_absolute_difference_as_percent_of_the_mean_size": 22.6}, "ωB97M-V on a cluster against r²SCAN+rVV10": {"on_each_pair's_order": {"agree": 1, "disagree": 0}, "mean_difference": -0.05, "mean_absolute_difference_as_percent_of_the_mean_size": 4.5}}}, {"quantity": "the adsorption energy, in eV"}, {"quantity": "the reaction energy, in eV", "methods_and_checks": ["Plane-wave PAW DFT on slabs in VASP 6.6.1, with no zero-point terms. A learned potential proposed the structures, r²SCAN+rVV10 converged them, and any other method is a single point on those. Where 17 saddles from the same search were set against experiments, mostly for small molecules on silicon and metals, r²SCAN+rVV10's energy from the gas was off by 0.38 eV on average (70% of their mean size), and too low in 16. Against seven measured activation energies of eliminations from silanes, halodisilanes and germanes in the gas, r²SCAN+rVV10 with zero-point terms was off by 0.18 eV on average (8%), and missed our mark on the changes between like reactions (0.28 eV off, or about 100% of their mean size). On those molecules ωB97M-V (7%) and CCSD(T) (5%) met our marks. The highest step of one atom's removal didn't predict the measured activation energies of eight whole etches of Si and SiO₂, and missed our mark. Three of those, all by halogens or their atoms, had a stage for which no path to a stable product was found, and the other five were off by 0.8 eV on average (about 80%). These checks, and any counts of repeated searches, are from calculations in our DFT code, another code. The quickest 26 of 28 steps that were searched afresh in both codes had the same sort of outcome, though in one a search found only a part of the path. Their r²SCAN+rVV10 barriers and other energies differed by a mean 0.018 eV (under 2%), and by at most 0.05 eV but for two reaction energies (0.13 and 0.28 eV), whose searches probably found different products. The other 2 weren't compared. RPBE has no dispersion term, so can put a state that dispersion binds, as it does a large adsorbed molecule, far too high. The methods' agreement is therefore also counted without it. A value “on a cluster” is a hybrid's on the slab, corrected to the named method on a cluster that is cut from it, and so isn't independent of that hybrid's."], "agreement": {"margin": 0.03, "all methods but RPBE and ωB97M-V on a cluster": {"on_each_pair's_order": {"agree": 1, "disagree": 0}}, "all methods": {"on_each_pair's_order": {"agree": 1, "disagree": 0}}, "HSE06-D3(BJ) against r²SCAN+rVV10": {"on_each_pair's_order": {"agree": 1, "disagree": 0}, "mean_difference": 0.095, "mean_absolute_difference_as_percent_of_the_mean_size": 4.4}, "rev-vdW-DF2 against r²SCAN+rVV10": {"on_each_pair's_order": {"agree": 1, "disagree": 0}, "mean_difference": 0.32, "mean_absolute_difference_as_percent_of_the_mean_size": 14.8}, "RPBE against r²SCAN+rVV10": {"on_each_pair's_order": {"agree": 1, "disagree": 0}, "mean_difference": 0.71, "mean_absolute_difference_as_percent_of_the_mean_size": 32.9}}}]}